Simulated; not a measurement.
{"formula": "ZrTi6Sn6", "space_group": "P6/mmm", "property": "magnetic ground state among collinear orders", "method": {"name": "r²SCAN", "program": "dft", "known_error": "On metals with no moment on V to Ni or in an f shell in our tests, it told rightly whether a magnet has a net moment or is an antiferromagnet in 4 of 7, gave moments to 7 of 18 that have no magnetic order, and made weak magnets' moments several times too large. Its competing phases and elements may have used any of our builds. Put on one zero, their energies agreed within 0.13 meV per atom in nine of ten, but about one magnetic run in fifty ended in another state."}, "notes": ["The moments are spins alone, and a site's is that within a sphere whose radius is about 0.4 of its atom's shortest bond.", "A label such as Sn3 counts that element's sites, in the structure's order.", "The values with spin–orbit coupling rest on a further run, with no atom moved and the spins started along c. All the others leave it out.", "r²SCAN can give a metal moments that are too large, or that the real one lacks, and can choose the wrong order."], "caution": "Some of these results are doubtful; see the notes after them.", "values": {"magnetic_order": "antiferromagnetic", "kind_of_order_is_decided_in_this_method": true, "net_moment_μB_per_formula_unit": 0.0, "site_moments_μB": {"Zr": [0.14, -0.14], "Ti": [0.72, -0.72], "Sn3": [0.07, -0.07]}, "with_spin_orbit": {"sizes_of_spin_moments_μB": {"Ti": 0.73}}, "without_it_on_the_same_k_points": {"sizes_of_spin_moments_μB": {"Ti": 0.73}}, "list_of_orders": [{"order": "the ground state's order (spins opposed in none of the Ti–Ti pairs at 2.83 Å, none at 4.70 Å, all at 4.83 Å and none at 5.67 Å)", "energy_meV_per_magnetic_atom": -7.7}, {"order": "parallel spins", "energy_meV_per_magnetic_atom": 0}, {"order": "spins opposed in none of the Ti–Ti pairs at 2.83 Å, all at 4.70 Å, all at 4.83 Å and none at 5.67 Å", "energy_meV_per_magnetic_atom": 3.5}, {"order": "spins opposed in none of the Ti–Ti pairs at 2.83 Å, all at 4.70 Å, none at 4.83 Å and none at 5.67 Å", "energy_meV_per_magnetic_atom": 7.9}]}, "structure": {"cell": {"a": 5.67, "c": 9.535}, "sites": [["Zr", "1a", 0, 0, 0], ["Ti", "6i", 0.5, 0, 0.2466], ["Sn", "2c", "1/3", "2/3", 0], ["Sn", "2d", "1/3", "2/3", 0.5], ["Sn", "2e", 0, 0, 0.314]], "relaxed_in": "r²SCAN", "starting_structure": "a calculated one from the Alexandria database"}, "ground_state": {"method": "r²SCAN", "program": "dft", "energy_above_hull_meV_per_atom": 0}, "notes_on_the_results": {"notes": ["By their coarse meshes of k-points, the list's energies can be several meV off.", "Spins are parallel out to 4.70 Å, and opposed in all of the Ti–Ti pairs at 4.83 Å and in none at 4.91 Å. The spins form (001) layers 4.8 Å apart, two up and two down.", "This is the lowest state found from 15 collinear starts. The list's distances and energies, per Ti, are from rougher runs with fewer k-points, on the structure relaxed from parallel spins. With the full k-points, and relaxed only where that promised a gain, this state lies 6.1 meV per Ti below parallel spins. Relaxing this order promised next to no gain, so its structure is the one to which the parallel start relaxed. The list leaves out further states, from +8.0 up."]}}